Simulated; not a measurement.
{"formula": "RbSr2CdF8", "space_group": "Pmmm", "property": "effective masses", "method": {"name": "r²SCAN without spin–orbit coupling or phonons, as the bare bands' conductivity masses, averaged over each edge's carriers at 300 K", "program": "The DFT code and BoltzTraP2 26.3.1"}, "notes": ["A carrier's mass is the harmonic mean over directions.", "The distance to the next band is the least at one k-point, among the states within 0.1 eV of the edge.", "The moments are held in their order, which a real crystal may have lost at 300 K. Another order, even of nearly the same energy, can halve or double a heavy mass.", "Values are capped at 50 mₑ. A heavier mass is only rough, and the interpolation's noise can make it far too light.", "The remaining notes are on the crystal's structure and ground state.", "Where the moments lie on non-metals, the gap in r²SCAN can be far narrower than a hybrid functional's.", "r²SCAN can choose the wrong magnetic order, or give one to a crystal that really has none."], "caution": "Some of these results are doubtful; see the notes after them.", "values": {"electron_mass_mₑ": 36, "electron_masses_by_direction_mₑ": {"along b": 12, "along a": "over 50", "along c": "over 50"}, "electron_density_of_states_mass_mₑ": 17, "effective_density_of_conduction_states_at_300_K_per_cm3": 1.7e+21, "distance_to_the_next_conduction_band_of_its_spin_eV": 4.92, "hole_mass_mₑ": 3.2, "hole_masses_by_direction_mₑ": {"along b": 1.2, "along a": 9.1, "along c": "over 50"}, "hole_density_of_states_mass_mₑ": 6.2, "effective_density_of_valence_states_at_300_K_per_cm3": 3.9e+20, "distance_to_the_next_valence_band_of_its_spin_eV": 0.0}, "structure": {"cell": {"a": 3.991, "b": 5.746, "c": 8.657}, "sites": [["Rb", "1a", 0, 0, 0], ["Sr", "2t", 0.5, 0.5, 0.2813], ["Cd", "1c", 0, 0, 0.5], ["F", "2o", 0.5, 0.3328, 0], ["F", "2p", 0.5, 0.233, 0.5], ["F", "4u", 0, 0.2473, 0.28]], "relaxed_in": "r²SCAN", "starting_structure": "a calculated one from the Alexandria database"}, "ground_state": {"method": "r²SCAN", "program": "dft", "energy_above_hull_meV_per_atom": 70, "magnetic_order": "antiferromagnetic", "kind_of_order_is_decided_in_this_method": false}, "notes_on_the_results": {"notes": ["Electrons: 12.3 mₑ along b, 390 along a and 33000 along c, with a harmonic mean of 35.7. Their density-of-states mass, with all bands and valleys, is 16.7 mₑ. At the edge's own wavevector, the next band of its spin lies 5.99 eV higher. Among the states within 0.1 eV of the edge, that vertical distance falls to about 4.92 eV.", "Holes: 1.22 mₑ along b, 9.07 along a and over 300 along c, with a harmonic mean of 3.22. Their density-of-states mass, with all bands and valleys, is 6.19 mₑ. At the edge's own wavevector, the next band of its spin lies 0.17 eV lower. Among the states within 0.1 eV of the edge, that vertical distance falls to zero.", "The gap of these bands, 0.58 eV, is well under HSE06's, 2.35, so their edges may be other states than the real ones, or have other shapes.", "The magnetic cell is twice as large as the crystal's primitive cell. That folds the bands, so the next band can be the same one, brought from another wavevector.", "The remaining notes are on the crystal's structure and ground state.", "The crystal's relaxation began in space group P2/m with 12 atoms in the primitive cell, and ended within 0.03 Å of the higher symmetry of space group Pmmm.", "The magnetic order is undecided, since the lowest states are too close to rank with confidence.", "The gap depends on the order: in r²SCAN and on the same k-points, another state, with a net moment of 1.0 μB per formula unit, has a gap that is 0.18 eV narrower."], "on_the_method": {"known_error": "We have no test on magnets or on bands as narrow as its electrons' and holes', whose masses depend strongly on the functional, and whose real carriers often hop as small polarons."}}, "run_times": {"this_property": ["r²SCAN single point with band energies, 6 runs (24 atoms, 120 k-points, spin-polarised): from 33 s (bands at 1 k-point) to 1.7 min (bands at 298 k-points) on 16 vCPUs (Intel Xeon), summing to 7.1 min.", "BoltzTraP2, band interpolation and Boltzmann transport (24 atoms, 22 bands, 567 irreducible k-points): 8 s on 4 vCPUs (Intel Xeon).", "Together these used 1.9 vCPU-hours."]}}